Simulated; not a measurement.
{"formula": "Ag6CuF8", "space_group": "C2/m", "property": "magnetic ordering temperature, exchange couplings and magnons", "method": {"name": "r²SCAN+U (U = 3 eV on Cu) fit to collinear orders' energies, with a classical Monte Carlo", "program": "The DFT code and UppASD 6.0.2", "known_error": "Our tests had too few crystals with such spins to give its error."}, "notes": ["These values belong to the calculated collinear order, which may well not be the real one, and another order would have others.", "The couplings are from the energies of collinear orders, with the relaxed crystal held. 10 runs were made, in cells of up to 30 atoms. The k-meshes have 45 to 48 points.", "The Curie–Weiss temperature is much rougher than an ordering temperature, and can have the wrong sign where couplings compete.", "With the same couplings, quantum spins S would have mean-field and Curie–Weiss temperatures (S + 1)/S times as large as these classical ones.", "With a U the couplings and magnons may still be too strong. Classical spins order too low, which can hide that in the temperature.", "The remaining notes are on the crystal's structure and ground state.", "In our tests on five chlorides and bromides, the gap in r²SCAN with a U was up to 1.5 eV too narrow. We have tested no fluoride, whose gap may be several eV too narrow.", "r²SCAN+U can choose the wrong magnetic order, or give one to a crystal that really has none.", "Where Cu is beyond divalent, the gap and the moments can be false: r²SCAN with a U gave both to LaCuO₃, whose films are paramagnetic metals (Wang et al., arXiv:2504.07369, 2025).", "With a U, an order of the d orbitals can distort a crystal far more than it really does."], "caution": "Some of these results are doubtful; see the notes after them.", "structure": {"cell": {"a": 7.226, "b": 11.737, "c": 5.036, "beta": 93.43}, "sites": [["Ag", "4i", 0.4029, 0, 0.2508], ["Ag", "8j", 0.205, 0.1968, 0.7396], ["Cu", "2a", 0, 0, 0], ["F", "4h", 0, 0.3254, 0.5], ["F", "4i", 0.2681, 0, 0.7772], ["F", "8j", 0.121, 0.1188, 0.2112]], "relaxed_in": "r²SCAN+U (U = 3 eV on Cu)", "starting_structure": "a calculated one from the Alexandria database"}, "values": {"curie_temperature_K": null}, "ground_state": {"method": "r²SCAN+U", "program": "dft", "energy_above_hull_meV_per_atom": 46, "magnetic_order": "ferromagnetic", "kind_of_order_is_decided_in_this_method": false}, "notes_on_the_results": {"notes": ["Without a U, this fit gave KCuF₃ five times its measured temperature, so with spins on Cu none of the figures below is given as a value.", "They are fitted to E = −Σ J e·e over pairs of unit vectors, so a positive J favours parallel spins. There are 5 couplings, out to 8.6 Å, which take in those of longer bonds. They have as many terms as there are energies, so nothing tests the fit. The spins are Cu 1.0 μB, by the orders' net moments. One of the orders lies 0.28 meV per spin below the calculated order.", "The chief couplings in meV, each with the first atom's number of such neighbours: Cu–Cu −0.10 (2 at 5.04 Å), +0.01 (4 at 6.89 Å), 0.00 (2 at 7.23 Å), −0.01 (4 at 8.41 Å), −0.01 (2 at 8.56 Å).", "All of one atom's couplings add up to: Cu −0.25 meV.", "Cooled in UppASD, the model ends in another collinear order, 0.28 meV per spin below this order. In that state the Cu–Cu pairs at 5.04 Å that are parallel in this order have a mean cosine of −1.00, and the Cu–Cu pairs at 8.41 Å that are parallel in this order have a mean cosine of −1.00.", "In a classical Monte Carlo (UppASD) the cooled state orders at 0.80 K, against 1.2 K in mean field. That state isn't the collinear order that was calculated. The Curie–Weiss temperature is −0.96 K for these classical spins.", "The remaining notes are on the crystal's structure and ground state.", "The crystal's relaxation began in space group P-31m with 15 atoms in the primitive cell, and didn't keep that symmetry.", "The magnetic order is undecided, since the lowest states are too close to rank with confidence."]}, "run_times": {"this_property": ["r²SCAN+U single point, 10 runs (30 atoms, spin-polarised): from 19 s (45 k-points) to 45 s (48 k-points) on 16 vCPUs (AMD EPYC), summing to 4.6 min.", "UppASD, classical Heisenberg Monte Carlo temperature scan with the model's ground state (1 spin and 7 couplings per cell, supercells of some thousands of spins): 26 s on 16 vCPUs (Intel Xeon).", "Together these used 81 vCPU-minutes."]}}